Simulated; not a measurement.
{"title": "A matched pair for the selective deposition of Mo: MoCl₅, with BuSH as the inhibitor, on Pt(111) and on SiO₂", "precursor": "MoCl₅ [molybdenum pentachloride]", "inhibitor": "BuSH [butanethiol]", "co-reactant": "H₂ [hydrogen]", "series": ["Selective deposition: MoCl₅ [molybdenum pentachloride], after BuSH [butanethiol], on two surfaces. The first is each member in turn, and the second is amorphous SiO₂ with 4.1 OH per nm²", "Selective deposition: MoCl₅ [molybdenum pentachloride], after each inhibitor, on two surfaces. The first is bare Pt(111), and the second is amorphous SiO₂ with 4.1 OH per nm²"], "method": "Plane-wave PAW DFT, on periodic slabs. Learned potentials quenched any glass and proposed the poses and paths, and r²SCAN+rVV10 refined the lowest, so it gives the structures, bond lengths and charges. The other functionals' energies are single points on those structures, with hybrids only where the slab has a gap. A lower pose or path may exist, and only a few sorts of first reaction were searched. On a layer those were up to three sorts at what is left of the surface, and one attack on the inhibitor.", "known_errors": "Such calculations failed our test of whether they predict a measured selectivity. A kinetic rule, which we fixed beforehand, turned their energies into a call of growth on one surface, on the other, or with no selectivity. It was right for 22 of 50 published cases (44%), where always saying “no selectivity” is right for 25. Of the 25 selective cases it got 6 and had 3 backwards, and it called 9 of the other 25 selective. Where all the functionals agreed it was right for 19 of 38. On 24 further cases it got 11, as does that same guess. This tests the slabs, the energies and that rule together, and says nothing of any one energy's accuracy. The simpler comparisons of rates that are given here weren't tested themselves, and neither they nor the methods' agreement should be read as a forecast of whether or where a film grows. Each surface is one small, ideal patch, which is taken to stay as it is. A rate is that of the most reactive site that was found, however scarce, so a face with few such sites can seem as reactive as one with many. Steps, grain boundaries, dirt, later reactions, the precursor's decomposition in the gas and the growth of nuclei are left out, so a ratio of first steps' rates isn't a film's selectivity. This method's transition states missed our check against measurements: r²SCAN+rVV10 put 18 of 19, mostly of small molecules on silicon and metals, lower against the gas than experiments do, and was off by 0.38 eV on average (76% of their mean size, or 3.7 decades in a rate at 250 °C), and rev-vdW-DF2 by 0.30 eV (59%). A second check judged r²SCAN+rVV10's mean errors by pass marks that we fixed beforehand. Its measurements are mostly of small molecules, and its desorptions mostly of weakly bound ones, near 200 K. The 55 free-energy barriers to desorption from metals were 22% off, mostly too high, which passes, but is no better than guessing one value for all (rev-vdW-DF2 was 30% off, mostly too low, and misses). Without Au and Ag r²SCAN+rVV10's error is 32%, which would miss. The 31 on bare oxides and graphite were 18% off, which passes (rev-vdW-DF2 was 29% off, and misses). The 20 prefactors of desorption were 1.5 decades off, mostly too high, which only just passes, but is no better than guessing one value for all. The 16 free-energy barriers to a first reaction on metals were 26% off, mostly too low, which misses (rev-vdW-DF2 was 26% off, mostly too low, and misses). The 14 free-energy barriers to a layer's decomposition on metals were 51% off, mostly too high, which misses, and is no better than guessing one value for all (rev-vdW-DF2 was 50% off, and misses). The worst was four times too high, in a perfect layer that left its fragments no free site, and 3 more layers gave no value. The 10 chances that a precursor reacts at a collision were 4.2 decades off, too high in 8, which misses, and is no better than guessing one value for all (rev-vdW-DF2 was 4.0 decades off, too high in 8, and misses). About half of those references are our estimates from the dose that saturates a face, whereas the calculation is for its best site. The 12 chances that H₂ or CH₄ reacts at a collision with a metal were 1.6 decades off, too high in 12, which passes (rev-vdW-DF2 was 1.0 decades off, too high in 10, and passes). The 43 full layers' densities were 27% off, which misses. On metals the outcome was right for 42 of 43 molecules that react on heating, and 18 of 27 that leave whole, which misses. Another 5 of its slowest cases hadn't ended. No rate was checked for a precursor of Mo, Ru or Hf, on a native oxide, or for any precursor on a layer. The SiO₂ slab isn't in its lowest form. The values here count from the slab as it was prepared, unless they say otherwise.", "definitions": "Energies are electronic ones, in eV, with no zero-point term. A binding energy, a top and a reaction energy count from the surface and the molecule apart, and are negative where they lie lower. A reaction's top is its highest saddle, or what stands in for one, and its products may lie higher still. Its barrier is that top above the whole molecule's bound state, as it's given. No barrier was searched between that state and the gas or a path's start, so the desorption barrier is taken as the binding's size. A reaction's values are those of the site where its path was followed, and its product may lie lower at another. A table of the fastest reaction's rates takes each method's own fastest at each temperature. But on a layer each reaction's way in from the gas was followed too, and gives the top where it's the harder step. A layer's loss counts from the intact layer, with any co-reactant apart. It's that of one of the better-held molecules, so a weaker one may go sooner, and the last ones later. A method that has no value for it is given r²SCAN+rVV10's in the fates. Those and the uptakes are a freshly dosed layer's, before any co-reactant. A star marks what is bound to the surface, and ·H a molecule or ligand that has taken up a hydrogen.", "rates": {"about": "Rates are by transition-state theory, from each named method's energies on r²SCAN+rVV10's structures, with a value for each temperature. The spread is the range of the methods' logarithms. rev-vdW-DF2 and optB88-vdW are close kin, so their agreement shows little. Gases are ideal, with their translation, rigid rotation, symmetry number and spin. Calculated vibrations are r²SCAN+rVV10's harmonic ones, of the whole molecule and of the surface's light atoms that it engages. A small imaginary one counts as real, and any under 50 cm⁻¹ is raised to that. Vibrations from the clean face are r²SCAN+rVV10's harmonic ones for the same sort of state without the inhibitor, so they leave out any entropy that crowding takes. Estimated vibrations come from a rule of ours, which turns a gas's rigid motions into soft vibrations and is fitted to calculated ones, so their prefactors are only typical ones. On 919 calculated states, most of them outside that fit, it misses the free energy's thermal part by 12% on average (about 13-fold in a rate at 280 °C), and by far more with bulky ligands, so it's shifted to match a like calculated state where there is one. Every site is taken to cover 0.2 nm², to match the calculated one, to ignore its neighbours and to trap each molecule that strikes it while it's empty. Desorption follows from that by detailed balance. “At once” marks a constant over kT/h, about 10¹³ s⁻¹, where this theory fails and no spread is given. A reaction's rate is how fast an unreacted site is converted for good, if that were its only reaction. A product can fall back until its by-product leaves, or until a further step uses it up, which is assumed to take a second. Only the time that a site spends unreacted is counted, so a rate can exceed that step's. A layer's group that leaves as a molecule counts as lost only once it's in the gas. An H atom that splits off an arriving molecule on a metal is assumed not to return. The rate includes the wait for a molecule, so it can't exceed the collisions, and methods that all reach that limit may still differ on the barrier. Tunnelling, other conformers and a weakly bound molecule's free gliding are left out, so the spread isn't the whole error. These are single steps on an ideal face, and not rates of growth.", "celsius": [250, 400, 550], "pressures_Pa": {"precursor": 10, "inhibitor": 100, "co-reactant": 100}}, "surfaces": {"Pt(111)": {"is": "bare Pt(111)", "work_function_eV": {"r²SCAN+rVV10": 5.82}}, "SiO₂": {"is": "amorphous SiO₂ with 4.1 OH per nm²", "note": "This is one patch of 1.5 nm² of one glass, whose sites differ from each other and from other patches'. It has strained small rings, and hollows about 5 Å deep.", "slab's_band_edges_from_the_vacuum_eV": {"r²SCAN+rVV10": {"highest_filled": -8.15, "lowest_empty": -1.93}, "HSE06-D3(BJ)": {"highest_filled": -9.09, "lowest_empty": -1.75}}}}, "precursor_on_the_clean_surfaces": {"Pt(111)": {"cell": "1.07 nm², 64 atoms before the gas, 3×3 k-points and 570 eV", "doubts": ["Some of these results are doubtful; see the notes after them."], "whole_molecule": {"held_by": "2 bonds between its Mo and the face's Pt and 4 bonds between its Cl and the face's Pt", "shortest_distances_Å": {"its Mo to the face's Pt": 2.5, "its Cl to the face's Pt": 2.38}, "its_most_stretched_bond": "Mo–Cl, by 17%", "bader_charge_of_the_bound_molecule_e": -0.37, "binding_energy_eV": {"r²SCAN+rVV10": -3.28, "rev-vdW-DF2": -2.52, "optB88-vdW": -2.5, "spread": "0.78 eV (24%)"}, "vibrations": "calculated", "desorption": {"log10_prefactor_per_second_at_400_C": 17.8, "log10_rate_constant_per_second": {"r²SCAN+rVV10": [-12.5, -5.7, -1.4], "rev-vdW-DF2": [-5.1, 0.0, 3.2], "optB88-vdW": [-4.9, 0.2, 3.4], "spread": [7.6, 5.9, 4.8]}}}, "fastest_reaction_by_r²SCAN+rVV10_at_400_C": {"equation": "MoCl₅ → MoCl₄* + Cl*", "doubts": ["Some of these results are doubtful; see the notes after them."], "sort": "scission of its Mo–Cl bond", "lengths_at_its_top_Å": {"Mo–Cl, parting": 3.59}, "bader_charge_of_the_gas's_atoms_at_its_end_e": -0.41, "reaction_energy_eV": {"r²SCAN+rVV10": -3.42, "rev-vdW-DF2": -2.58, "optB88-vdW": -2.5, "spread": "0.92 eV (27%)"}, "vibrations": "calculated", "log10_prefactor_per_second_at_400_C": 12.9, "notes_on_the_results": {"doubts": ["By r²SCAN+rVV10 at 400 °C its product mostly falls back, so its rate rests on the assumed further step, and would be higher if that is quicker, as when its parts move apart on the metal or one of them desorbs."]}}, "notes_on_the_results": {"doubts": ["In r²SCAN+rVV10 the sizes of the face's moments grow by 4 μB in all under the bound molecule, and the binding includes that change.", "The program warned of the electronic state or energy of the bound molecule (unconfirmed state)."]}}, "SiO₂": {"cell": "1.45 nm², 101 atoms before the gas, 1×1 k-points and 540 eV", "whole_molecule": {"held_by": "1 bond between its Mo and the face's O and 1 hydrogen bond between its Cl and the face's H", "shortest_distances_Å": {"its Mo to the face's O": 2.28, "its Cl to the face's H": 2.11}, "bader_charge_of_the_bound_molecule_e": -0.04, "binding_energy_eV": {"r²SCAN+rVV10": -1.08, "rev-vdW-DF2": -0.9, "optB88-vdW": -1.18, "HSE06-D3(BJ)": -1.15, "spread": "0.28 eV (26%)"}, "vibrations": "calculated", "desorption": {"log10_prefactor_per_second_at_400_C": 17.6, "log10_rate_constant_per_second": {"r²SCAN+rVV10": [8.3, 10.4, 11.7], "rev-vdW-DF2": [10.0, 11.7, 12.8], "optB88-vdW": [7.4, 9.7, 11.1], "HSE06-D3(BJ)": [7.6, 9.9, 11.3], "spread": [2.6, 2.0, 1.7]}}}, "fastest_reaction_by_r²SCAN+rVV10_at_400_C": {"equation": "O–H* + MoCl₅ → O–MoCl₄* + HCl", "doubts": ["Some of these results are doubtful; see the notes after them."], "sort": "exchange of its Cl with the face's O–H", "lengths_at_its_top_Å": {"O–H, parting": 1.83, "H–Cl, forming": 1.31, "Mo–O, forming": 1.96}, "reaction_energy_with_the_by_product_in_the_gas_eV": {"r²SCAN+rVV10": -0.2, "rev-vdW-DF2": -0.15, "optB88-vdW": -0.4, "HSE06-D3(BJ)": -0.35, "spread": "0.25 eV (125%)"}, "the_same_with_the_product_settled_to_a_lower_form_which_the_rates_do_not_use_eV": {"r²SCAN+rVV10": -0.67, "rev-vdW-DF2": -0.5, "optB88-vdW": -0.65, "HSE06-D3(BJ)": -0.72, "spread": "0.22 eV (33%)"}, "desorption_barrier_of_the_by_product_eV": {"r²SCAN+rVV10": 0.34, "rev-vdW-DF2": 0.31, "optB88-vdW": 0.4, "HSE06-D3(BJ)": 0.37, "spread": "0.09 eV (26%)"}, "vibrations": "calculated", "log10_prefactor_per_second_at_400_C": 13.3, "notes_on_the_results": {"doubts": ["Another proposed path, which might be lower, came to nothing in DFT."]}}, "other_reactions": [{"equation": "MoCl₅ → MoCl₄* + Cl*", "no_result": "DFT followed it, but its top, its product or its rate was unsound, so its values are left out. As calculated it wasn't clearly faster than those that are given, though it might be."}]}}, "inhibitor_on_the_clean_surfaces": {"Pt(111)": {"cell": "1.07 nm², 64 atoms before the gas, 3×3 k-points and 570 eV", "doubts": ["Some of these results are doubtful; see the notes after them."], "whole_molecule": {"held_by": "1 bond between its S and the face's Pt", "shortest_distances_Å": {"its S to the face's Pt": 2.27}, "bader_charge_of_the_bound_molecule_e": 0.32, "binding_energy_eV": {"r²SCAN+rVV10": -1.99, "rev-vdW-DF2": -1.67, "optB88-vdW": -1.73, "spread": "0.32 eV (16%)"}, "vibrations": "calculated", "desorption": {"log10_prefactor_per_second_at_400_C": 17.7, "log10_rate_constant_per_second": {"r²SCAN+rVV10": [-0.5, 3.6, 6.1], "rev-vdW-DF2": [2.5, 5.9, 8.0], "optB88-vdW": [2.0, 5.5, 7.7], "spread": [3.0, 2.3, 1.9]}}}, "fastest_reaction_by_r²SCAN+rVV10_at_400_C": {"equation": "BuSH → SBu* + H*, by S–H scission", "sort": "scission of its S–H bond", "lengths_at_its_top_Å": {"S–H, parting": 1.91}, "bader_charge_of_the_gas's_atoms_at_its_end_e": 0.11, "vibrations": "calculated", "log10_prefactor_per_second_at_400_C": 12.7}, "other_reactions": [{"equation": "BuSH → C₄H₉S* + H*, by C–H scission", "doubts": ["Some of these results are doubtful; see the notes after them."], "notes_on_the_results": {"doubts": ["Its reaction energy is that of a lower form of the product, to which no way was calculated."]}}], "notes_on_the_results": {"doubts": ["The program warned of the electronic state or energy of the bound molecule (unconfirmed nonmagnetic state)."]}}, "SiO₂": {"cell": "1.45 nm², 101 atoms before the gas, 1×1 k-points and 540 eV", "whole_molecule": {"held_by": "2 hydrogen bonds between its S and the face's H", "shortest_distances_Å": {"its S to the face's H": 2.17}, "bader_charge_of_the_bound_molecule_e": 0.09, "binding_energy_eV": {"r²SCAN+rVV10": -0.94, "rev-vdW-DF2": -0.9, "optB88-vdW": -1.14, "HSE06-D3(BJ)": -1.03, "ωB97M-V": -0.94, "spread": "0.24 eV (26%)"}, "vibrations": "calculated", "desorption": {"log10_prefactor_per_second_at_400_C": 17.2, "log10_rate_constant_per_second": {"r²SCAN+rVV10": [9.5, 11.2, 12.3], "rev-vdW-DF2": [9.9, 11.6, 12.6], "optB88-vdW": [7.5, 9.7, 11.1], "HSE06-D3(BJ)": [8.6, 10.6, 11.8], "ωB97M-V": [9.5, 11.3, 12.3], "spread": [2.4, 1.9, 1.5]}}}, "fastest_reaction_by_r²SCAN+rVV10_at_400_C": {"equation": "OH* + BuSH → SBu* + H₂O", "sort": "condensation of its S–H with the face's O–H group", "lengths_at_its_top_Å": {"S–H, parting": 1.68, "Si–O, parting": 1.74, "H–O, forming": 1.16, "Si–S, forming": 2.47}, "desorption_barrier_of_the_by_product_eV": {"r²SCAN+rVV10": 0.2, "rev-vdW-DF2": 0.06, "optB88-vdW": 0.13, "HSE06-D3(BJ)": 0.06, "ωB97M-V": 0.17, "spread": "0.14 eV (70%)"}, "vibrations": "calculated", "log10_prefactor_per_second_at_400_C": 11.9}, "other_reactions": [{"equation": "BuSH → SBu* + H*, by S–H scission, opening one of the face's Si–O bonds", "notes_on_the_results": {"doubts": ["At 400 °C its product mostly falls back.", "A path with a saddle 0.12 eV lower was passed over, for its poorer product or its other stages."]}}]}}, "inhibitor_layers": {"Pt(111)": {"form": "a layer of C₄H₉S from BuSH, held by S–Pt bonds (BuSH → C₄H₉S* + ½ H₂)", "molecules_in_the_cell": 9, "molecules_per_nm2": 5.4, "height_Å": 7.5, "bonds_to_the_face": {"S–Pt": {"for_each_molecule": 2.3, "mean_Å": 2.38}}, "share_of_the_face_hidden_from_above": 0.99, "widest_opening_from_above_Å": 0.5, "widest_opening_with_one_missing_Å": 1.5, "energy_of_adding_the_first_eV": {"r²SCAN+rVV10": -2.19, "rev-vdW-DF2": -1.86, "optB88-vdW": -1.87, "spread": "0.33 eV (15%)"}, "loss_by_heat": {"equation": "C₄H₉S* → C₄H₉* + S*", "doubts": ["Some of these results are doubtful; see the notes after them."], "reaction_energy_eV": {"r²SCAN+rVV10": 0.04, "rev-vdW-DF2": 0.11, "optB88-vdW": 0.09, "spread": "0.07 eV"}, "vibrations": "calculated and estimated", "log10_rate_of_crossing_its_top_per_molecule_per_second": {"r²SCAN+rVV10": [6.0, 7.6, 8.6], "rev-vdW-DF2": [6.3, 7.8, 8.7], "optB88-vdW": [5.8, 7.4, 8.4], "spread": [0.5, 0.4, 0.3]}, "notes_on_the_results": {"doubts": ["By r²SCAN+rVV10 at 400 °C its product mostly falls back, so its rate of crossing is an upper limit on its decomposing by this path.", "In C₄H₉S* → C₄H₉* + S* nothing was followed to the gas. Its products lie where the path ended, which may be far above their lowest places. So the molecule may decompose nearly as fast as it crosses that top.", "The layer is crowded, in that its weakest molecule gains 1.0 eV less than a lone one in r²SCAN+rVV10. Any one molecule's loss can relieve that, so a fast loss may only thin the layer."]}}, "loss_by_H₂": {"equation": "C₄H₉S* + H₂ → BuSH + H*", "doubts": ["Some of these results are doubtful; see the notes after them."], "reaction_energy_with_the_by_product_in_the_gas_eV": {"r²SCAN+rVV10": 1.12, "rev-vdW-DF2": 1.03, "optB88-vdW": 1.22, "spread": "0.19 eV (17%)"}, "vibrations": "calculated", "log10_rate_per_molecule_per_second": {"r²SCAN+rVV10": [-2.6, -1.0, 0.0], "rev-vdW-DF2": [-3.3, -1.6, -0.5], "optB88-vdW": [-3.8, -2.0, -0.8], "spread": [1.2, 1.0, 0.8]}, "notes_on_the_results": {"doubts": ["A path with a saddle 0.14 eV lower was passed over, for its poorer product or its other stages.", "The layer is crowded, in that its weakest molecule gains 1.0 eV less than a lone one in r²SCAN+rVV10. Any one molecule's loss can relieve that, so a fast loss may only thin the layer."]}}}, "SiO₂": {"form": "a layer of C₄H₉S from BuSH, held by S–Si bonds, in place of some of the face's OH (BuSH + OH* → C₄H₉S* + H₂O)", "molecules_in_the_cell": 5, "molecules_per_nm2": 3.4, "height_Å": 3.5, "bonds_to_the_face": {"S–Si": {"for_each_molecule": 1.0, "mean_Å": 2.11}}, "share_of_the_face_hidden_from_above": 0.94, "widest_opening_from_above_Å": 1.6, "widest_opening_with_one_missing_Å": 2.4, "face's_protons_left_in_the_cell": {"O–H": 1}, "energy_of_adding_the_first_eV": {"r²SCAN+rVV10": 0.24, "rev-vdW-DF2": 0.19, "optB88-vdW": 0.06, "HSE06-D3(BJ)": 0.06, "ωB97M-V": 0.2, "spread": "0.18 eV (75%)"}, "notes_on_the_results": {"doubts": ["By r²SCAN+rVV10 this form wouldn't be taken up in 100 s at 100 Pa and then stay for a second, between 100 and 300 °C, so the layer may not form.", "At 200 °C, with the inhibitor at 100 Pa and what it gives off at 0.1 Pa, this layer's free energy is about 1.7 eV a cell above that of the clean face, by r²SCAN+rVV10 and a lone molecule's thermal terms. So it would fill only with more of the inhibitor, or less of that gas."]}}}, "precursor_on_a_full_layer": {"Pt(111)": {"note": "These take the layer as given, though r²SCAN+rVV10 doesn't show it to stay at 250 or 400 or 550 °C.", "cell": "1.67 nm², with 226 atoms in the slab and its layer, 2×2 k-points and a cutoff of 570 eV", "doubts": ["Some of these results are doubtful; see the notes after them."], "whole_molecule": {"held_by": "the charge that it has traded with the surface, with no bond or hydrogen bond, going by distances", "shortest_distances_Å": {"its Cl to an inhibitor's H": 2.74}, "height_of_its_Mo_above_the_undisturbed_layer's_highest_heavy_atom_Å": 1.8, "bader_charge_of_the_bound_molecule_e": -0.63, "binding_energy_eV": {"r²SCAN+rVV10": -1.43, "rev-vdW-DF2": -1.12, "optB88-vdW": -1.38, "spread": "0.31 eV (22%)"}, "vibrations": "estimated", "desorption": {"log10_prefactor_per_second_at_400_C": 16.8, "log10_rate_constant_per_second": {"r²SCAN+rVV10": [4.4, 7.2, 9.0], "rev-vdW-DF2": [7.5, 9.6, 10.9], "optB88-vdW": [4.9, 7.6, 9.2], "spread": [3.1, 2.4, 1.9]}}}, "other_reactions": [{"equation": "MoCl₅ → MoCl₄* + Cl*", "doubts": ["Some of these results are doubtful; see the notes after them."], "notes_on_the_results": {"doubts": ["At 400 °C its product mostly falls back.", "Its saddle wasn't followed down to the reactants and the products.", "The search moved inhibitors by up to 2.1 Å across the face, and the energies include that. No barrier to those moves was calculated, so the layer may block more than this shows.", "Other bonds changed too, or an inhibitor was pushed up, and the energies include that."]}}], "notes_on_the_results": {"doubts": ["The bound precursor is partly or wholly an ion, with no bond to the face or the layer. Such ions repel, so this binding holds only for about one to a cell, and doesn't show that they would fill the sites. No hybrid checked that transfer of charge, which semilocal functionals tend to overstate."]}}, "SiO₂": "It wasn't calculated, since this layer isn't shown to stay at any of these temperatures, by any of the methods."}, "precursor_on_a_layer_with_one_molecule_missing": {"Pt(111)": {"note": "These take the layer as given, though r²SCAN+rVV10 doesn't show it to stay at 250 or 400 or 550 °C.", "cell": "1.67 nm², with 212 atoms in the slab and its layer, 2×2 k-points and a cutoff of 570 eV", "doubts": ["Some of these results are doubtful; see the notes after them."], "whole_molecule": {"held_by": "bonding of its Mo to an inhibitor's S, bonding of its Cl to the face's Pt and bonding of its Mo to the face's Pt", "shortest_distances_Å": {"its Mo to the face's Pt": 2.76, "its Cl to the face's Pt": 2.33, "its Mo to an inhibitor's S": 2.5}, "height_of_its_Mo_above_the_undisturbed_layer's_highest_heavy_atom_Å": -3.9, "bader_charge_of_the_bound_molecule_e": -0.79, "binding_energy_eV": {"r²SCAN+rVV10": -1.73, "rev-vdW-DF2": -1.26, "optB88-vdW": -1.49, "spread": "0.47 eV (27%)"}, "vibrations": "estimated", "desorption": {"log10_prefactor_per_second_at_400_C": 18.2, "log10_rate_constant_per_second": {"r²SCAN+rVV10": [2.3, 5.8, 8.1], "rev-vdW-DF2": [6.8, 9.4, 11.0], "optB88-vdW": [4.5, 7.6, 9.5], "spread": [4.5, 3.6, 2.9]}}}, "notes_on_the_results": {"doubts": ["The search moved inhibitors by up to 1.9 Å across the face, and the energies include that. No barrier to those moves was calculated, so the layer may block more than this shows."]}}, "SiO₂": "It wasn't calculated, since this layer isn't shown to stay at any of these temperatures, by any of the methods."}, "comparison": {"about": "These are calculated steps on ideal slabs, and no forecast of whether or where a film grows, even where the methods agree. A rule that we built on such steps called 22 of 50 published cases of selective deposition rightly (44%), where always saying “no selectivity” gets 25. What follows comes from the same states as the rates above. The precursor's uptake is how often an empty site gains it for at least a second. Where the bound molecule stays that long, every collision is assumed to count, less any that a calculated saddle before that state turns back. Otherwise it's the collisions times the chance of its likeliest reaction that leaves its central atom there. It has a range where a product can fall back or carry that atom off, or where the whole molecule, if it ignored its neighbours, would fill most sites but leaves within a second, as the further step that uses that state up takes a second or no time. Where r²SCAN+rVV10 has a by-product leave within that second, its calculated exit is the further step, and gives no range. By our own criterion the inhibitor stays where a lone molecule takes the layer's form within 100 s at 100 Pa, and then can't return to the gas within a second. A form that loses an H to a metal, or an acidic one to a bare metallic nitride's N or a metal's adsorbed O (whose hop to the metal is assumed), stays instead unless it's over 0.2 eV uphill in free energy, with that H adsorbed or gone as H₂ at 0.1 Pa, and always where we lack the H's energy. The layer is then taken to be complete, unless heat removes one of its molecules, or takes one over the top of a scission on a metal (other than a β hydrogen's), within a second, which may only thin it, and the precursor then has no rate. Nor has it where a form that wouldn't last crosses such a top, or loses one of two fragments other than H, sooner than it returns to the gas. Otherwise, where no form stays the surface is taken to be clean, though a few molecules may still break there, and where only another form does, whose layer wasn't calculated, the precursor has no rate. A layer is full by our own cut-off on what a further molecule gains, and a missing molecule's site is as it was before the inhibitor came. Further bonds, cross-links and reactions of a molecule's leftover ligands are left out, and only a few sorts of loss were searched. A form that has given off a by-product is assumed not to return, though on a hydroxylated oxide it might, by taking a neighbouring OH's proton.", "the_inhibitor's_fate": {"Pt(111)": {"r²SCAN+rVV10": ["thins or decomposes", "thins or decomposes", "thins or decomposes"], "rev-vdW-DF2": ["thins or decomposes", "thins or decomposes", "thins or decomposes"], "optB88-vdW": ["thins or decomposes", "thins or decomposes", "thins or decomposes"]}, "SiO₂": {"r²SCAN+rVV10": ["reacts too slowly to stay", "reacts too slowly to stay", "reacts too slowly to stay"], "rev-vdW-DF2": ["reacts too slowly to stay", "reacts too slowly to stay", "reacts too slowly to stay"], "optB88-vdW": ["reacts too slowly to stay", "reacts too slowly to stay", "reacts too slowly to stay"], "HSE06-D3(BJ)": ["reacts too slowly to stay", "reacts too slowly to stay", "reacts too slowly to stay"], "ωB97M-V": ["reacts too slowly to stay", "reacts too slowly to stay", "reacts too slowly to stay"]}}, "log10_of_the_precursor's_uptake_on_Pt(111)_over_that_on_SiO₂": {"without the inhibitor": {"r²SCAN+rVV10": [1.0, 1.8, 2.2], "rev-vdW-DF2": [2.0, 2.5, "0.3 to 2.8"], "optB88-vdW": [0.0, 0.2, "-2.0 to 1.0"], "spread": [2.0, 2.3, 4.2]}}, "at_400_C": {"the inhibitor": "By r²SCAN+rVV10, on Pt(111) the inhibitor thins or decomposes, and on SiO₂ it reacts too slowly to stay. On Pt(111) heat breaks up a better-held molecule of the layer in very roughly 10^-8 s (C₄H₉S* → C₄H₉* + S*, +0.0 eV), though its fragments may rejoin. What that leaves can differ from the calculated gap. On Pt(111) H₂ removes a better-held molecule of the layer in very roughly 10^1 s (C₄H₉S* + H₂ → BuSH + H*, +1.1 eV), which may only thin it, as it's crowded. What that leaves can differ from the calculated gap.", "without the inhibitor": "By r²SCAN+rVV10, on Pt(111) the precursor binds by 3.3 eV and stays, and is assumed to be taken up at every collision, which is an upper limit, as any barrier on its way in is left out. On SiO₂ the precursor is taken up by reacting (O–H* + MoCl₅ → O–MoCl₄* + HCl), at about 10^2 s⁻¹. On SiO₂ that reaction may have an easier way than the one that is given, so the rate may be too low. Its calculated uptake is at least tenfold faster on Pt(111) by r²SCAN+rVV10 and rev-vdW-DF2, but within tenfold on the two by optB88-vdW. It's over 1 s⁻¹ on both by all 3 methods."}}, "run_times": {"about": "Measured hours of all the calculations that this pair draws on, most of which other records share. A card is a GPU.", "programs": ["dft", "dft", "PET-MAD-S 1.6.0", "dft-python", "simple-dftd3 1.7"], "r²SCAN+rVV10": {"core_hours": 3767.01}, "rev-vdW-DF2": {"core_hours": 439.26}, "optB88-vdW": {"core_hours": 402.52}, "HSE06-D3(BJ)": {"core_hours": 1.54, "card_hours": 0.15}, "ωB97M-V": {"core_hours": 0.53, "card_hours": 0.15}, "searches, and other runs": {"core_hours": 829.09, "card_hours": 0.24}}}